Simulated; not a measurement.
{"formula": "Ni4GaGe3", "space_group": "Pmc2_1", "property": "relaxed structure and formation energy", "method": {"name": "r²SCAN", "program": "dft", "known_error": "On alloys and other crystals with few anions or none in our tests, it missed measured formation enthalpies by 0.05 eV per atom and volumes by 1.5% on average. Its competing phases and elements may have used any of our builds. Put on one zero, their energies agreed within 0.13 meV per atom in nine of ten, but about one magnetic run in fifty ended in another state."}, "notes": ["A learned potential took the relaxation's first steps, and DFT finished it. No distortion of lower symmetry was looked for, except any that an order of spins or orbitals brings, so the crystal may be unstable against one.", "The hull is built from a list of measured and predicted phases of these elements, in the same method. Most of those were relaxed by a learned potential and then loosely by DFT, which in a few left the potential's cell as it was.", "In our tests the cohesive energies of 22 transition metals missed by 0.4 eV per atom on average, and a compound carries its elements' errors in proportion.", "The states at the Fermi level are averaged over about 0.1 eV.", "A label such as Ni1 counts that element's sites, in the structure's order.", "The formation energy is relative to ferromagnetic fcc Ni, α-Ga and diamond Ge.", "The relaxed crystal is itself among the listed phases, one from the Materials Project."], "structure": {"cell": {"a": 3.784, "b": 11.4, "c": 4.907}, "sites": [["Ni", "2a", 0, 0.0037, 0], ["Ni", "2a", 0, 0.2026, 0.2382], ["Ni", "2b", 0.5, 0.301, 0.5122], ["Ni", "2b", 0.5, 0.495, 0.7606], ["Ga", "2a", 0, 0.1865, 0.7363], ["Ge", "2a", 0, 0.4281, 0.494], ["Ge", "2b", 0.5, 0.0712, 0.2664], ["Ge", "2b", 0.5, 0.311, 0.0187]], "relaxed_in": "r²SCAN", "before_relaxation": {"source": "a calculated one from the Materials Project", "space_group": "Pmc2_1", "cell": {"a": 3.818, "b": 11.503, "c": 4.964}, "sites": [["Ni", "2a", 0, 0.0044, 0], ["Ni", "2a", 0, 0.2045, 0.2382], ["Ni", "2b", 0.5, 0.2986, 0.5167], ["Ni", "2b", 0.5, 0.4945, 0.7596], ["Ga", "2a", 0, 0.1856, 0.7373], ["Ge", "2a", 0, 0.4269, 0.4919], ["Ge", "2b", 0.5, 0.0718, 0.2677], ["Ge", "2b", 0.5, 0.3127, 0.0217]]}}, "values": {"formation_energy_eV_per_atom": -0.278, "energy_above_hull_meV_per_atom": 20, "cohesive_energy_eV_per_atom": 4.41, "band_gap_eV": 0.0, "states_at_fermi_level_per_eV_per_atom": 0.4, "unenhanced_sommerfeld_coefficient_mJ_per_K2_per_mol_of_atoms": 0.95, "density_g_per_cm3": 8.2, "volume_Å3_per_atom": 13.23, "magnetic_order": "none", "dimensions_of_bonding": 3, "is_polar": true, "nearest_neighbours_Å": {"Ni–Ge": 2.37, "Ni–Ga": 2.45}, "neighbours": {"Ni1": "4 Ge (2 at 2.37 and 2 at 2.43 Å), 2 Ga at 2.45 and 2.46 Å and 4 Ni (2 at 2.45, 1 at 2.55 and 1 at 2.68 Å)", "Ni2": "5 Ge (2 at 2.42, 2 at 2.50 and 1 at 2.86 Å), 2 Ga at 2.45 and 2.47 Å and 4 Ni (1 at 2.55, 2 at 2.58 and 1 at 2.68 Å)", "Ni3": "5 Ge (4 at 2.39 to 2.49 and 1 at 2.88 Å), 4 Ni (1 at 2.53, 2 at 2.58 and 1 at 2.63 Å) and 2 Ga at 2.55 Å", "Ni4": "6 Ge at 2.38 to 2.51 Å and 4 Ni (2 at 2.46, 1 at 2.53 and 1 at 2.63 Å)", "Ga": "6 Ni at 2.45 to 2.55 Å and 3 Ge (2 at 2.74 and 1 at 3.00 Å)", "Ge1": "7 Ni (6 at 2.38 to 2.42 and 1 at 2.86 Å), 2 Ge at 2.95 Å and 1 Ga at 3.00 Å", "Ge2": "7 Ni (6 at 2.37 to 2.43 and 1 at 2.88 Å)", "Ge3": "6 Ni at 2.42 to 2.51 Å and 2 Ga at 2.74 Å"}, "shortest_distances_of_other_pairs_Å": {"Ge–Ge": 2.94, "Ga–Ga": 3.78}, "lowest_mixture_of_other_formulas": [{"formula": "NiGe", "space_group": "Pnma", "share_of_atoms": 0.583, "formation_energy_eV_per_atom": -0.263, "structure_is_from": "the Materials Project"}, {"formula": "Ni2Ga3", "space_group": "P-3m1", "share_of_atoms": 0.208, "formation_energy_eV_per_atom": -0.426, "structure_is_from": "the Materials Project"}, {"formula": "Ni3Ge2", "space_group": "Pnma", "share_of_atoms": 0.208, "formation_energy_eV_per_atom": -0.271, "structure_is_by_analogy": true}], "energy_above_that_mixture_meV_per_atom": 20}, "notes_on_the_results": {"notes": ["Another structure of this formula, one from the Materials Project in space group Cm, lies 5 meV per atom above the crystal, which counts as a tie, and has nearly the same volume.", "No lower state came from starting with parallel spins."]}, "run_times": {"relaxation_and_ground_state": ["The learned potential PET-OMat, first guess at the structure, which DFT may not use (16 atoms): 9 s on 4 vCPUs (AMD EPYC).", "r²SCAN single point, 5 runs (16 atoms): from 23 s (189 k-points, light settings) to 99 s (189 k-points, spin-polarised, light settings) on 4 vCPUs, summing to 5.1 min.", "r²SCAN relaxation (16 atoms, 192 k-points, 6 steps): 67 s on 4 vCPUs (AMD EPYC 9R45).", "r²SCAN relaxation (16 atoms, 378 k-points, 5 steps): 5 s on one H100 GPU.", "r²SCAN single point with band energies (16 atoms, 216 k-points, bands at 186 k-points): 75 s on 4 vCPUs (Intel Xeon 6975P-C).", "Together these used 30 vCPU-minutes and 5 s of an H100."]}}